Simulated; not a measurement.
{"formula": "BaS3", "space_group": "P-42_1m", "property": "dielectric response", "method": {"name": "r²SCAN perturbation theory for the field, and r²SCAN+rVV10 finite displacements for the vibrations, at 0 K", "program": "dft", "known_error": "In our tests against measurements, in r²SCAN, electronic permittivities of main-group and closed-shell compounds were typically 4% too high (65 crystals), and static ones under 20 were 4% off (85, mostly measured at room temperature)."}, "notes": ["The indices and the reflectance, at normal incidence, hold well below the gap and above the vibrations, and the polarisability is by Clausius and Mossotti's relation. A single permittivity is a mean over directions, and the single index and the reflectance follow from the mean electronic permittivity. The principal indices are listed lowest first, and the birefringence is their spread.", "Tensors have x along a and y in the plane of a and b, and a Born tensor is that of the atom at its site's listed position, with a row for each direction of the field. An element's sites are numbered in the structure's order.", "The listed frequencies are harmonic, at Γ and transverse, with each degenerate set given once. Stability away from Γ wasn't calculated.", "The static permittivity is for a cell that keeps its shape, so it leaves out any part from a piezoelectric strain.", "The remaining notes are on the crystal's structure and ground state.", "The gap in r²SCAN+rVV10 is typically 20 to 30% too narrow, by our tests."], "caution": "The crystal's structure or ground state is in some doubt; see the notes after the results.", "structure": {"cell": {"a": 6.874, "c": 4.16}, "sites": [["Ba", "2a", 0, 0, 0], ["S", "2c", 0, 0.5, 0.207], ["S", "4e", 0.1798, 0.6798, 0.4774]], "relaxed_in": "r²SCAN+rVV10", "starting_structure": "a calculated one from the Materials Project"}, "values": {"static_permittivity": 11.1, "electronic_permittivity": 5.61, "ionic_permittivity": 5.53, "refractive_index": 2.37, "principal_refractive_indices": [2.268, 2.419, 2.419], "birefringence": 0.151, "reflectance_below_the_gap": 0.165, "electronic_polarisability_Å3_per_formula_unit": 14.2, "static_permittivity_tensor": [[11.7, 0, 0], [0, 11.7, 0], [0, 0, 10.0]], "electronic_permittivity_tensor": [[5.85, 0, 0], [0, 5.85, 0], [0, 0, 5.14]], "born_charges_e": [{"site": "Ba", "mean": 2.95, "tensor": [[2.96, 0.42, 0], [-0.42, 2.96, 0], [0, 0, 2.93]]}, {"site": "S1", "mean": 0.09, "tensor": [[-0.02, 1.07, 0], [1.07, -0.02, 0], [0, 0, 0.32]]}, {"site": "S2", "mean": -1.52, "tensor": [[-1.47, 0.08, -0.28], [0.08, -1.47, -0.28], [-0.01, -0.01, -1.62]]}], "infrared_active_frequencies_cm-1": [83, 100, 122, 156, 167, 208, 234, 453, 468], "permittivity_that_each_adds": [0.15, 2.46, 1.45, 0.68, 0.26, 0.27, 0.14, 0.05, 0.09], "other_optical_frequencies_cm-1": [76, 105, 192, 213, 233, 457], "highest_polar_longitudinal_frequency_cm-1": 473}, "ground_state": {"method": "r²SCAN+rVV10", "program": "dft", "energy_above_hull_meV_per_atom": 0, "magnetic_order": "none"}, "notes_on_the_results": {"notes": ["Of the 5.53 that the ions add to the mean permittivity, 2.46 comes from the vibration at 100 cm⁻¹ (kinetic energy 56% S and 44% Ba), 1.45 from that at 122 cm⁻¹ (59% S and 41% Ba) and 0.68 from that at 156 cm⁻¹ (94% S). The lowest vibration that adds 0.1 or more is at 83 cm⁻¹ (84% Ba and 16% S), and adds 0.15. The polar vibrations' mean frequency, weighted by what each adds and taken over inverse squares, is 116 cm⁻¹.", "The lowest optical vibration's kinetic energy is 98% Ba, and the highest one's 100% S.", "The remaining notes are on the crystal's structure and ground state.", "Learned potentials relaxed some other structures of this formula and put them higher, and DFT didn't calculate them, so one may still be lower."]}, "run_times": {"this_property": ["r²SCAN+rVV10 finite-difference Γ-point phonons with their ground state (8 atoms, 72 k-points): 2.1 min on 16 vCPUs (AMD EPYC).", "r²SCAN DFPT permittivity and Born charges with their ground state (8 atoms, 72 k-points, 288-point k-mesh for the field's response in a reduced basis): 64 s on 4 vCPUs (AMD EPYC).", "Together these used 38 vCPU-minutes."]}}